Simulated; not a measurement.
{"formula": "SrCuSi2", "space_group": "P2_1/m", "property": "optical response and colour of a metal", "method": {"name": "r²SCAN", "program": "dft", "known_error": "In our tests on 21 metals, its reflectance near 633 nm missed the measured one by 4 percentage points in the median, but by 19 to 28 in copper, TiN and AuAl₂, and in an earlier test by 38 in VN."}, "notes": ["The spectrum is that of independent particles, without local fields or spin–orbit coupling. The free electrons' damping isn't calculated, but taken as 0.1 eV. The transitions between bands are smeared by 0.1 eV, and their lifetimes, which would smooth peaks and dips, are left out.", "A reflectance is a flat surface's at normal incidence, and the colour is that of its mirror reflection in daylight. They and ε are means over polarisations. The film is free-standing and has that mean ε, and the sunlight is AM1.5G. The sphere is far smaller than the wavelength, and a value for a range is a mean over photon energy. The dip is the lowest clear local minimum from 390 to 750 nm, and its place is only rough.", "r²SCAN puts the filled d bands of Cu too high, so any transitions from them begin too low, in a true metal by some tenths of an eV.", "The lowest plasmon is taken as the first energy at which ε₁ rises through zero with an ε₂ under 2, or under 5 if that zero is sharp. The strongest peak of energy loss can lie far higher. Over 8 eV ε₁ often grazes zero, so the plasmon can be many eV wide, and another zero could have counted. Its energy hasn't been tested against measurement."], "structure": {"cell": {"a": 4.394, "b": 3.968, "c": 9.062, "beta": 102.85}, "sites": [["Sr", "2e", 0.0997, 0.25, 0.2103], ["Cu", "2e", 0.3564, 0.25, 0.6468], ["Si", "2e", 0.4635, 0.25, 0.9243], ["Si", "2e", 0.8028, 0.25, 0.5069]], "relaxed_in": "r²SCAN", "starting_structure": "a calculated one from the Alexandria database"}, "values": {"unscreened_plasma_energy_of_free_electrons_eV": 3.56, "least_unscreened_plasma_energy_over_polarisations_eV": 2.33, "polarisation_of_plasmon_and_onset": "in the direction in which the crystal conducts best", "lowest_plasmon_eV": 14.07, "interband_onset_eV": null, "reflectance_percent": {"450 nm": 46, "550 nm": 44, "633 nm": 45, "650 nm": 45}, "permittivity_at_633_nm": {"ε1": 3.6, "ε2": 13}, "dip_in_reflectance": {"wavelength_nm": 580, "reflectance_percent": 43}, "interband_ε2": {"0.5 eV": 31, "0.75 eV": 26, "1 eV": 25, "1.25 eV": 17, "1.5 eV": 17, "2 eV": 13, "3 eV": 14, "5 eV": 7.8}, "colour_CIELAB": {"L*": 72, "a*": 1, "b*": -2, "C*": 2}, "sunlight_absorbed_by_an_opaque_piece_percent": 50, "daylight_through_a_10_nm_film_percent": 32, "width_of_hyperbolic_range_eV": 0.0, "absorption_of_a_small_sphere_in_water_um2_per_um3": {"400 to 700 nm": 15, "700 to 1350 nm": 6.9}, "mean_interband_ε2_from_800_to_2500_nm": 23}, "ground_state": {"method": "r²SCAN", "program": "dft", "energy_above_hull_meV_per_atom": 57, "magnetic_order": "none"}, "notes_on_the_results": {"notes": ["The free electrons' plasma energy is 3.56 eV (5.0 along b, 2.9 at 4° from a and 2.3 nearly perpendicular to the ab plane). The plasmon is given for light polarised in the direction in which the crystal conducts best. That polarisation's ε₁ first rises through zero at 1.21 eV, but with an ε₂ of 13 that is too damped to count as a plasmon. The lowest zero that is sharp, or has little loss, is the plasmon at 14.07 eV.", "Up to 8 eV, the mean ε₂ of the transitions between bands has a local peak of 34 at 0.6 eV. For light polarised in the direction in which the crystal conducts best, the ε₂ of the transitions between bands is already over 1 at 0.3 eV, the lowest energy that is looked at, so no onset is given. A clear window, in which it stays under 1 just above the plasmon, is looked for only where the plasmon lies under 5 eV.", "At 633 nm, by axis, ε is −1.9 + 13i at 3° from a, 3.4 + 16i along b and 9.4 + 10i nearly perpendicular to the ab plane. Depending on the polarisation, the reflectance runs from 37 to 50%, a contrast of 13 points.", "The absorption of a small sphere of it in water has no strong, clear peak between 0.5 and 5 eV, but rises to 65 μm² per μm³ by 5 eV. The sphere's plasmon needs ε₁ near −3.5 and a small ε₂.", "From 0.33 eV to 2.05 eV, ε₁ is negative for one polarisation and positive for another, and that is the widest of several such stretches. But to count as hyperbolic it has to be larger in size than ε₂ in both, and no such range is 0.05 eV wide. Within that stretch it comes nearest at 0.52 eV, where ε is −66 + 37i along b and 22 + 45i at 4° from a."]}, "run_times": {"this_property": ["r²SCAN single point with independent-particle optics (8 atoms, 384 k-points, 192-point k-mesh for the optics, 93 bands, k·p interpolation between the k-points): 77 s on 4 vCPUs (AMD EPYC)."]}}